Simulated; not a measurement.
{"formula": "Ca3RhPd", "space_group": "Fmmm", "property": "electric field gradients and quadrupole couplings", "method": {"name": "r²SCAN", "program": "our DFT code", "known_error": "In our tests on 74 crystals, 83 quadrupole couplings of various elements lay typically 10% from the measured ones, and within 25% four times in five, though small ones can be far off."}, "notes": ["The gradients are for atoms at rest. Vzz is the tensor's principal value of largest size. A coupling is the size of eQVzz/h, for the isotope's tabulated quadrupole moment Q (Stone, IAEA, INDC(NDS)-0833, 2021). A site's number counts its element's sites in the structure's order.", "The gradient at Pd is what is left of large parts that cancel. In our repeats of gradients over 0.3 × 10²¹ V/m² that passed our other checks, our DFT code's and VASP's sizes differed by over a quarter at 3 of 36 sites of Pd and 12 of 55 of Pt."], "caution": "Some of these results are doubtful; see the notes after them.", "structure": {"cell": {"a": 6.29, "b": 9.733, "c": 15.748}, "sites": [["Ca", "8i", 0, 0, 0.188], ["Ca", "16m", 0, 0.1812, 0.3956], ["Rh", "8f", 0.25, 0.25, 0.25], ["Pd", "8g", 0.2091, 0, 0]], "relaxed_in": "r²SCAN", "starting_structure": "a calculated one from the Alexandria database"}, "values": {"sites": {"Ca1": {"Vzz_1e21_V_per_m2": -1.67, "asymmetry": 0.02, "Vzz_axis": "along b", "isotope": "43Ca", "quadrupole_coupling_size_MHz": 1.65, "highest_NQR_line_MHz": 0.354}, "Ca2": {"Vzz_1e21_V_per_m2": -2.85, "asymmetry": 0.59, "Vzz_axis": "at 36° to its shortest bond (to Rh)", "isotope": "43Ca", "quadrupole_coupling_size_MHz": 2.81, "highest_NQR_line_MHz": 0.581}, "Rh": {"Vzz_1e21_V_per_m2": -11.3, "asymmetry": 0.63}, "Pd": {"Vzz_1e21_V_per_m2": 4.75, "asymmetry": 0.92, "isotope": "105Pd", "quadrupole_coupling_size_MHz": 75.8, "highest_NQR_line_MHz": 20.3}}}, "ground_state": {"method": "r²SCAN", "program": "our DFT code", "energy_above_hull_meV_per_atom": 50, "magnetic_order": "none"}, "notes_on_the_results": {"notes": ["At Rh and Pd, a coarser mesh of k-points may change the gradient by up to a quarter, or by 0.04 × 10²¹ V/m² where it is small.", "Where the asymmetry is near 1, Vzz's sign and axis say little."]}, "run_times": {"this_property": ["Our DFT code, r²SCAN single point with electric field gradients, 2 runs (10 atoms): 11 s (768 k-points) and 25 s (2,025 k-points) on 16 vCPUs (AMD EPYC)."]}}